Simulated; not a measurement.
{"formula": "Na3Pu3SnSe8", "space_group": "R-3m", "property": "magnetic ground state among collinear orders", "method": {"name": "r²SCAN+rVV10", "program": "dft", "known_error": "On compounds of Ce, Yb and the actinides in our tests, it told rightly whether a magnet has a net moment or is an antiferromagnet in 29 of 41, and gave moments to 30 of 43 that have no magnetic order."}, "notes": ["The moments are spins alone, and a site's is that within a sphere whose radius is about 0.4 of its atom's shortest bond.", "A label such as Se1 counts that element's sites, in the structure's order.", "The values with spin–orbit coupling rest on a further run, with no atom moved and the spins started along c. All the others leave it out. A small change in an actinide's spin doesn't show that the coupling matters little.", "The polarisation is averaged over about 0.1 eV.", "A partly filled 5f shell has several states in r²SCAN, and a calculation can end in one that is up to 0.1 eV per atom above the lowest, with another gap and another ranking of the magnetic orders.", "The moments on plutonium are the spins alone, without the orbital moment, which opposes the spin and is usually as large or larger. The real moments on plutonium, and their order, may be quite different, or they may vanish. With five 5f electrons plutonium's real moment is about 1 μB at most, and with six it is zero, so a larger spin here doesn't mean a larger real moment.", "r²SCAN+rVV10 can give a metal moments that are too large, or that the real one lacks, and can choose the wrong order."], "caution": "Some of these results are doubtful; see the notes after them.", "values": {"magnetic_order": "ferromagnetic", "kind_of_order_is_decided_in_this_method": false, "net_moment_μB_per_formula_unit": 14.75, "magnetisation_T": 0.42, "site_moments_μB": {"Pu": 4.76, "Sn": 0.04, "Se1": -0.09, "Se2": -0.05}, "spin_polarisation_at_fermi_level_percent": 84, "with_spin_orbit": {"sizes_of_spin_moments_μB": {"Pu": 4.56}, "net_spin_moment_μB_per_formula_unit": 14.19}, "without_it_on_the_same_k_points": {"sizes_of_spin_moments_μB": {"Pu": 4.77}, "net_spin_moment_μB_per_formula_unit": 14.8}, "list_of_orders": [{"order": "parallel spins", "energy_meV_per_magnetic_atom": 0}, {"order": "spins opposed in none of the Pu–Pu pairs at 4.17 Å and all at 7.24 Å", "energy_meV_per_magnetic_atom": 0.3}, {"order": "spins opposed in 1/3 of the Pu–Pu pairs at 4.17 Å and 5/6 at 7.24 Å", "energy_meV_per_magnetic_atom": 14.6}, {"order": "spins opposed in 1/3 of the Pu–Pu pairs at 4.17 Å and 1/3 at 7.24 Å", "energy_meV_per_magnetic_atom": 14.8}]}, "structure": {"cell": {"a": 8.333, "c": 20.493}, "sites": [["Na", "9d", 0.5, 0, 0.5], ["Pu", "9e", 0.5, 0, 0], ["Sn", "3a", 0, 0, 0], ["Se", "6c", 0, 0, 0.2541], ["Se", "18h", 0.1593, 0.8407, 0.0758]], "relaxed_in": "r²SCAN+rVV10", "starting_structure": "a calculated one from the Alexandria database"}, "ground_state": {"method": "r²SCAN+rVV10", "program": "dft", "energy_above_hull_meV_per_atom": 25}, "notes_on_the_results": {"notes": ["By their coarse meshes of k-points, the list's energies can be several meV off.", "The magnetic order is undecided, since the lowest states are too close to rank with confidence. One of them has opposed spins and no net moment, and the values are for another.", "This is the lowest state found from seven collinear starts. The list's distances and energies, per Pu, are from rougher runs with fewer k-points, on the structure relaxed from parallel spins. With the full k-points, and relaxed only where that promised a gain, the best other state lies 0.6 meV per Pu higher. The list leaves out further states, from +29 up.", "It isn't a half-metal: the majority spin has a gap of 0.06 eV, but the Fermi level lies 0.06 eV above it. r²SCAN puts the filled 5f levels of plutonium too high and the empty ones too low, which can close a gap, and then makes its magnetic order and spin polarisation unreliable.", "Spin–orbit coupling takes the ground state's density of states at the Fermi level from 0.43 to 0.54 per eV per atom."]}}